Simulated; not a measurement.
{"formula": "Rb2S2", "space_group": "P-62m", "property": "lattice thermal conductivity", "of": {"temperature_K": 600}, "method": {"name": "the phonons' Boltzmann equation with three-phonon, four-phonon and isotope scattering, and wave-like tunnelling between branches, on forces from r²SCAN+rVV10", "program": "The DFT code, phono3py 4.13 and FourPhonon 1.3, with our own scripts for the force constants", "known_error": "In our tests near 300 K, some in PBEsol, crystals that were too anharmonic for this method or had imaginary modes came out at 0.3 to 4 times the measured value."}, "notes": ["An element's sites are numbered in the order in which the structure lists them.", "Wavevectors q are in the reciprocal axes of the conventional cell.", "The remaining notes are on the crystal's structure and ground state.", "The gap in r²SCAN+rVV10 is typically 20 to 30% too narrow, by our tests."], "caution": "Some of these results are doubtful; see the notes after them.", "values": {"conductivity_W_per_m_K": null}, "structure": {"cell": {"a": 8.855, "c": 5.981}, "sites": [["Rb", "3f", 0.3054, 0, 0], ["Rb", "3g", 0.6408, 0, 0.5], ["S", "2e", 0, 0, 0.3228], ["S", "4h", "1/3", "2/3", 0.1786]], "relaxed_in": "r²SCAN+rVV10", "starting_structure": "a calculated one from the Materials Project"}, "ground_state": {"method": "r²SCAN+rVV10", "program": "dft", "energy_above_hull_meV_per_atom": 0, "magnetic_order": "none"}, "notes_on_the_results": {"notes": ["The conductivity isn't settled, since in displacements as large as thermal motion's at 600 K the cubic forces are 41.6% of the harmonic ones, and we trust force constants of the lattice at rest only up to 30%. The fitted force constants give no imaginary phonon.", "Its phonons' widths are on average 19.7% of their frequencies, counting none as over 100%, where we trust this perturbation theory only up to 8%. Without four-phonon scattering, whose calculated rates are unsure once they are so high, the mean width would be 9.5%. The solution itself came to 0.62 W/(m K), as a mean over directions. That and the figures below may be far off, and count as no values. In our tests, crystals that were too anharmonic mostly came out at 0.4 to 0.9 times their measured conductivities, but CuI at 4 times. The force constants were fitted to the forces in 90 randomly displaced supercells, with Born charges found by perturbation theory with r²SCAN.", "By direction, the solution came to 0.62 W/(m K) in the plane of a and b, and 0.61 along c.", "The heat capacity is 1.21 MJ/(m³ K). In displacements as large as classical thermal motion's, the cubic forces are 42% of the harmonic ones. The strongest bonds set that figure, which says little of a loosely held atom. Over all the modes, most of which carry little heat, the phonons' widths are on average 19.7% of their frequencies, and would be 9.5% without four-phonon scattering. Four-phonon collisions make 22% of the scattering of those that carry the heat.", "Half of the heat is carried by phonons below 32 cm⁻¹, and nine tenths below 64, in a spectrum that reaches 486 and whose widest gap runs from 191 to 459. Half is carried by free paths of over 8.4 nm, in modes that hold 1.3% of the heat capacity. Half is carried by phonons that are faster than 1.7 km/s, and half by those that live longer than 4.1 ps. These medians follow whichever modes still carry the heat, so more scattering can raise them.", "By frequency, in steps of 10 cm⁻¹ from zero, the shares of the heat are 4, 25, 19, 19, 14, 7, 4, 2 and 1%, with 5% above 90. By branch, counted from the lowest at each wavevector, the first 6 carry 34, 16, 28, 3, 2 and 2%, and the other 30 together 15%.", "These are the 8 modes with the largest shares of the heat on this mesh of 891 wavevectors, each with its number of equivalent wavevectors, its frequency, speed and lifetime, and their joint share: branch 3 at q = (1/9, 0, 0), ×6, 16 cm⁻¹, 3.3 km/s, 21 ps, 6.2%; branch 1 at q = (1/9, 0, 1/11), ×12, 10 cm⁻¹, 1.5 km/s, 38 ps, 4.0%; branch 1 at q = (1/9, 0, 0), ×6, 8 cm⁻¹, 1.6 km/s, 41 ps, 2.8%; branch 3 at q = (1/9, 0, 1/11), ×12, 23 cm⁻¹, 3.3 km/s, 5.0 ps, 2.8%; branch 3 at q = (0, 0, 1/11), ×2, 14 cm⁻¹, 2.8 km/s, 25 ps, 2.1%; branch 3 at q = (1/9, 1/9, 0), ×6, 28 cm⁻¹, 3.3 km/s, 8.2 ps, 1.9%; branch 3 at q = (1/9, 1/9, 1/11), ×12, 33 cm⁻¹, 3.2 km/s, 3.7 ps, 1.6%; branch 2 at q = (1/9, 0, 1/11), ×12, 13 cm⁻¹, 1.8 km/s, 8.7 ps, 1.5%. The modes nearest Γ also stand for the longer waves that the mesh misses, so their shares, and those of the lowest frequencies, depend on the mesh. The four-phonon rates are sampled at random, so the lifetime and share of a mode that is scattered mostly that way can be far off.", "It would be 23% higher without four-phonon scattering, the same with one isotope of each element, and the same by relaxation times, which treat every collision as resisting the flow. Tunnelling between modes gives 31% of it, or 0.19 W/(m K), which is left out of the shares of the heat above. Our own correction for the longest sound waves, which phono3py's mesh samples poorly, gives 7% of the conductivity. In grains of 100 nm, whose walls scatter every phonon, it is 0.56 W/(m K), or 90% as much. That includes 0.19 W/(m K) of tunnelling, which was calculated again with the walls' scattering added to the modes' widths. Of the heat in those grains, tunnelling aside, half is carried below 33 cm⁻¹ and nine tenths below 68, and the lowest three branches carry 75%. Tunnelling isn't calculated again for the mean values without four-phonon scattering and with one isotope of each element, but is held at 0.19 W/(m K).", "By the fitted force constants, the lowest optical mode at Γ is 52 cm⁻¹, moving the atoms mostly along c, with 84% of its kinetic energy on Rb (74% on Rb1) and 16% on S (11% on S1); and the lowest mode of the waves that double the cell, at L, is 35 cm⁻¹, with 76% of its kinetic energy on Rb (38% on Rb1 and 38% on Rb2) and 24% on S (12% on S1 and 12% on S2). Under 40 cm⁻¹ the fit can be off by tens of cm⁻¹, and can hide a weak instability. A mode can be low because its atoms are heavy, so these shares needn't show which atom is held most loosely.", "At 600 K its phonons are strongly damped. Heat then also shifts their frequencies, which is left out, and can change the value by a third or more.", "A separate calculation of its harmonic spectrum, by frozen waves, found no imaginary mode at its own wavevectors."]}, "run_times": {"this_property": ["Drawing of randomly displaced supercells: 1 s on 4 vCPUs (AMD EPYC).", "r²SCAN+rVV10 single point, 94 runs: from 9 s (48 atoms, 4 k-points) to 31 s (60 atoms, 9 k-points) on 16 vCPUs (AMD EPYC), summing to 24 min.", "r²SCAN DFPT permittivity and Born charges with their ground state (12 atoms, 45 k-points, further k-points of its own for the field's response): 17 s on 16 vCPUs (AMD EPYC).", "phono3py and FourPhonon, phonon Boltzmann transport with three-phonon scattering and randomly sampled four-phonon processes, after a fit of force constants to given forces (12 atoms, 891 three-phonon q-points): 2.3 min on 16 vCPUs (AMD EPYC).", "Together these used 7.0 vCPU-hours."]}}